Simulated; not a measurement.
{"material": "amorphous B₀.₆Mg₀.₄O₁.₃ on 4H-SiC", "family": "amorphous insulators on GaN and silicon carbide", "design": {"channel": "4H-SiC", "host": "B", "guest": "Mg", "share": 0.4, "nitrogen": 0}, "what": "one periodic stack of amorphous B₀.₆Mg₀.₄O₁.₃ and 4H-SiC(0001), with two interfaces", "formula": "Mg21B32C120H24O81Si120", "method": "Quenched from the melt with the learned potential PET-MAD, and partly relaxed in r²SCAN with the channel's inner planes held. The barriers use this stack's line-up, HSE06 edges for the channel, and dielectric-dependent PBE0 edges for the vibrating glass. The channel is two mirrored halves, whose backs are capped with hydrogen and face each other across a gap.", "check_against_measurements": {"summary": "Barriers for holes were compared with 18 photoemission values from three groups, mostly of simple oxides on GaN. A change of insulator within one group's values was 0.63 eV off, against 1.03 eV for predicting no change, but among the metal oxides alone it was hardly better than predicting no change. Barriers for electrons failed the same check (1.6 eV off, no better than no change), and oxynitrides, the interface's own dipole and the other properties are unchecked.", "properties": {"barrier for holes": {"bar": "missed, with an error in a change of 0.63 eV, where 0.5 was allowed and predicting no change gives 1.03", "least_change_taken_as_resolved": "0.65 eV"}}, "failed": {"barrier for electrons": "an error in a change of 1.63 eV, against a bar of 0.50 and 1.60 for predicting no change"}}, "known_limit": "Against 12 measured cases on GaN and SiC, ten of this method's conduction edges were within about 0.8 eV, as often high as low. MgO's was about 3 eV too low, and that of an oxide of Al and Ti 1.5 eV too high. So a change in the barrier for electrons between insulators was no better than predicting none.", "caveats": ["By our own rule, a cell is partly crystallised if its cations' strongest Bragg peak is over half a perfect crystal's. Glassy ones have 0.15 to 0.4 of it, and some lie between.", "The hybrid's gaps of these glasses can miss those of real films by about 2 eV either way. Silica's is 9.9 eV against a measured 8.9 (Afanas'ev and Stesmans, 2000), and MgO's barriers on GaN are 2.3 eV for holes and 0.1 for electrons, against a measured 1.2 and 2.8 (Supardan and colleagues, 2019)."], "quench_ps": 14.1, "partly_crystallised": false, "strongest_bragg_peak_of_the_cations": 0.129, "barriers_ev": {"electrons": 2.108, "holes": 3.126}, "r2scan_gap_at_one_k_point_ev": 3.12, "largest_force_left_ev_angstrom": 0.06, "structure_from_learned_potential": {"lattice_angstrom": [[9.228, 5.328, 0.0], [-9.228, 5.328, 0.0], [0.0, 0.0, 48.96]], "sites_fractional": [["Si", 0.9902, 0.4944, 0.5616], ["Si", 0.1631, 0.8327, 0.5608], ["Si", 0.9979, 0.0018, 0.5592], ["Si", 0.1662, 0.3324, 0.5603], ["Si", 0.3272, 0.6623, 0.5625], ["Si", 0.3343, 0.1683, 0.5583], ["Si", 0.4919, 0.4983, 0.5604], ["Si", 0.664, 0.8267, 0.5585], ["Si", 0.5036, 0.0005, 0.56], ["Si", 0.6538, 0.3318, 0.5603], ["Si", 0.8252, 0.6653, 0.5588], ["Si", 0.8258, 0.1637, 0.5566], ["C", 0.16, 0.6638, 0.5487], ["C", 0.3333, 0.9977, 0.5479], ["C", 0.1652, 0.1654, 0.5468], ["C", 0.3277, 0.4991, 0.5467], ["C", 0.4975, 0.8308, 0.5482], ["C", 0.4956, 0.3346, 0.5456], ["C", 0.6611, 0.6623, 0.5458], ["C", 0.8296, 0.9975, 0.5462], ["C", 0.662, 0.169, 0.5461], ["C", 0.8259, 0.4979, 0.5481], ["C", 0.9961, 0.8325, 0.5475], ["C", 0.9968, 0.331, 0.5474], ["Si", 0.1655, 0.6658, 0.5093], ["Si", 0.3335, 0.9992, 0.5087], ["Si", 0.1668, 0.167, 0.5082], ["Si", 0.3323, 0.4999, 0.5087], ["Si", 0.499, 0.8323, 0.5089], ["Si", 0.4995, 0.334, 0.5079], ["Si", 0.6652, 0.6653, 0.5078], ["Si", 0.8329, 0.9993, 0.5078], ["Si", 0.6653, 0.1674, 0.5078], ["Si", 0.8318, 0.4995, 0.5088], ["Si", 0.9995, 0.8331, 0.5084], ["Si", 0.0004, 0.3339, 0.5085], ["C", 0.1667, 0.5, 0.4956], ["C", 0.3333, 0.8333, 0.4956], ["C", 0.1667, 1.0, 0.4956], ["C", 0.3333, 0.3333, 0.4956], ["C", 0.5, 0.6667, 0.4956], ["C", 0.5, 0.1667, 0.4956], ["C", 0.6667, 0.5, 0.4956], ["C", 0.8333, 0.8333, 0.4956], ["C", 0.6667, 1.0, 0.4956], ["C", 0.8333, 0.3333, 0.4956], ["C", 0.0, 0.6667, 0.4956], ["C", 0.0, 0.1667, 0.4956], ["Si", 0.1667, 0.5, 0.4569], ["Si", 0.3333, 0.8333, 0.4569], ["Si", 0.1667, 1.0, 0.4569], ["Si", 0.3333, 0.3333, 0.4569], ["Si", 0.5, 0.6667, 0.4569], ["Si", 0.5, 0.1667, 0.4569], ["Si", 0.6667, 0.5, 0.4569], ["Si", 0.8333, 0.8333, 0.4569], ["Si", 0.6667, 1.0, 0.4569], ["Si", 0.8333, 0.3333, 0.4569], ["Si", 0.0, 0.6667, 0.4569], ["Si", 0.0, 0.1667, 0.4569], ["C", 0.1667, 0.6667, 0.444], ["C", 0.3333, 0.0, 0.444], ["C", 0.1667, 0.1667, 0.444], ["C", 0.3333, 0.5, 0.444], ["C", 0.5, 0.8333, 0.444], ["C", 0.5, 0.3333, 0.444], ["C", 0.6667, 0.6667, 0.444], ["C", 0.8333, 0.0, 0.444], ["C", 0.6667, 0.1667, 0.444], ["C", 0.8333, 0.5, 0.444], ["C", 0.0, 0.8333, 0.444], ["C", 0.0, 0.3333, 0.444], ["Si", 0.1667, 0.6667, 0.4054], ["Si", 0.3333, 0.0, 0.4054], ["Si", 0.1667, 0.1667, 0.4054], ["Si", 0.3333, 0.5, 0.4054], ["Si", 0.5, 0.8333, 0.4054], ["Si", 0.5, 0.3333, 0.4054], ["Si", 0.6667, 0.6667, 0.4054], ["Si", 0.8333, 0.0, 0.4054], ["Si", 0.6667, 0.1667, 0.4054], ["Si", 0.8333, 0.5, 0.4054], ["Si", 0.0, 0.8333, 0.4054], ["Si", 0.0, 0.3333, 0.4054], ["C", 1.0, 0.5, 0.3927], ["C", 0.1667, 0.8333, 0.3927], ["C", 0.0, 0.0, 0.3927], ["C", 0.1667, 0.3333, 0.3927], ["C", 0.3333, 0.6667, 0.3927], ["C", 0.3333, 0.1667, 0.3927], ["C", 0.5, 0.5, 0.3927], ["C", 0.6667, 0.8333, 0.3927], ["C", 0.5, 1.0, 0.3927], ["C", 0.6667, 0.3333, 0.3927], ["C", 0.8333, 0.6667, 0.3927], ["C", 0.8333, 0.1667, 0.3927], ["Si", 1.0, 0.5, 0.354], ["Si", 0.1667, 0.8333, 0.354], ["Si", 0.0, 0.0, 0.354], ["Si", 0.1667, 0.3333, 0.354], ["Si", 0.3333, 0.6667, 0.354], ["Si", 0.3333, 0.1667, 0.354], ["Si", 0.5, 0.5, 0.354], ["Si", 0.6667, 0.8333, 0.354], ["Si", 0.5, 1.0, 0.354], ["Si", 0.6667, 0.3333, 0.354], ["Si", 0.8333, 0.6667, 0.354], ["Si", 0.8333, 0.1667, 0.354], ["C", 0.1667, 0.6667, 0.3411], ["C", 0.3333, 0.0, 0.3411], ["C", 0.1667, 0.1667, 0.3411], ["C", 0.3333, 0.5, 0.3411], ["C", 0.5, 0.8333, 0.3411], ["C", 0.5, 0.3333, 0.3411], ["C", 0.6667, 0.6667, 0.3411], ["C", 0.8333, 0.0, 0.3411], ["C", 0.6667, 0.1667, 0.3411], ["C", 0.8333, 0.5, 0.3411], ["C", 0.0, 0.8333, 0.3411], ["C", 0.0, 0.3333, 0.3411], ["H", 0.1667, 0.6667, 0.3193], ["H", 0.3333, 0.0, 0.3193], ["H", 0.1667, 0.1667, 0.3193], ["H", 0.3333, 0.5, 0.3193], ["H", 0.5, 0.8333, 0.3193], ["H", 0.5, 0.3333, 0.3193], ["H", 0.6667, 0.6667, 0.3193], ["H", 0.8333, 0.0, 0.3193], ["H", 0.6667, 0.1667, 0.3193], ["H", 0.8333, 0.5, 0.3193], ["H", 0.0, 0.8333, 0.3193], ["H", 0.0, 0.3333, 0.3193], ["Si", 0.0026, 0.5079, 0.0005], ["Si", 0.164, 0.8316, 0.0011], ["Si", 0.0039, 0.0065, 0.998], ["Si", 0.1745, 0.3382, 0.001], ["Si", 0.3341, 0.669, 0.9999], ["Si", 0.3422, 0.1708, 0.9994], ["Si", 0.4967, 0.4985, 0.0022], ["Si", 0.6699, 0.8348, 0.001], ["Si", 0.5023, 0.0004, 0.9994], ["Si", 0.6638, 0.3336, 0.0003], ["Si", 0.8293, 0.6726, 0.9994], ["Si", 0.8331, 0.1664, 0.9983], ["C", 0.1681, 0.6689, 0.014], ["C", 0.3334, 0.9995, 0.012], ["C", 0.1725, 0.1701, 0.012], ["C", 0.334, 0.5036, 0.0142], ["C", 0.5024, 0.8343, 0.0126], ["C", 0.5011, 0.3354, 0.0143], ["C", 0.6642, 0.6663, 0.0134], ["C", 0.8358, 0.0025, 0.0127], ["C", 0.6683, 0.1683, 0.0125], ["C", 0.8329, 0.5042, 0.0114], ["C", 0.9989, 0.8361, 0.012], ["C", 0.0025, 0.3366, 0.0108], ["Si", 0.167, 0.667, 0.0519], ["Si", 0.3334, 0.0, 0.0511], ["Si", 0.1678, 0.167, 0.051], ["Si", 0.3332, 0.5006, 0.0521], ["Si", 0.5005, 0.8337, 0.0513], ["Si", 0.4999, 0.3333, 0.052], ["Si", 0.6664, 0.6667, 0.0519], ["Si", 0.8338, 0.0007, 0.0511], ["Si", 0.6669, 0.1665, 0.0511], ["Si", 0.8332, 0.5011, 0.051], ["Si", 0.9995, 0.834, 0.051], ["Si", 0.0003, 0.3337, 0.0509], ["C", 0.1667, 0.5, 0.0642], ["C", 0.3333, 0.8333, 0.0642], ["C", 0.1667, 1.0, 0.0642], ["C", 0.3333, 0.3333, 0.0642], ["C", 0.5, 0.6667, 0.0642], ["C", 0.5, 0.1667, 0.0642], ["C", 0.6667, 0.5, 0.0642], ["C", 0.8333, 0.8333, 0.0642], ["C", 0.6667, 1.0, 0.0642], ["C", 0.8333, 0.3333, 0.0642], ["C", 0.0, 0.6667, 0.0642], ["C", 0.0, 0.1667, 0.0642], ["Si", 0.1667, 0.5, 0.1029], ["Si", 0.3333, 0.8333, 0.1029], ["Si", 0.1667, 1.0, 0.1029], ["Si", 0.3333, 0.3333, 0.1029], ["Si", 0.5, 0.6667, 0.1029], ["Si", 0.5, 0.1667, 0.1029], ["Si", 0.6667, 0.5, 0.1029], ["Si", 0.8333, 0.8333, 0.1029], ["Si", 0.6667, 1.0, 0.1029], ["Si", 0.8333, 0.3333, 0.1029], ["Si", 0.0, 0.6667, 0.1029], ["Si", 0.0, 0.1667, 0.1029], ["C", 0.1667, 0.6667, 0.1157], ["C", 0.3333, 0.0, 0.1157], ["C", 0.1667, 0.1667, 0.1157], ["C", 0.3333, 0.5, 0.1157], ["C", 0.5, 0.8333, 0.1157], ["C", 0.5, 0.3333, 0.1157], ["C", 0.6667, 0.6667, 0.1157], ["C", 0.8333, 0.0, 0.1157], ["C", 0.6667, 0.1667, 0.1157], ["C", 0.8333, 0.5, 0.1157], ["C", 0.0, 0.8333, 0.1157], ["C", 0.0, 0.3333, 0.1157], ["Si", 0.1667, 0.6667, 0.1543], ["Si", 0.3333, 0.0, 0.1543], ["Si", 0.1667, 0.1667, 0.1543], ["Si", 0.3333, 0.5, 0.1543], ["Si", 0.5, 0.8333, 0.1543], ["Si", 0.5, 0.3333, 0.1543], ["Si", 0.6667, 0.6667, 0.1543], ["Si", 0.8333, 0.0, 0.1543], ["Si", 0.6667, 0.1667, 0.1543], ["Si", 0.8333, 0.5, 0.1543], ["Si", 0.0, 0.8333, 0.1543], ["Si", 0.0, 0.3333, 0.1543], ["C", 1.0, 0.5, 0.167], ["C", 0.1667, 0.8333, 0.167], ["C", 0.0, 0.0, 0.167], ["C", 0.1667, 0.3333, 0.167], ["C", 0.3333, 0.6667, 0.167], ["C", 0.3333, 0.1667, 0.167], ["C", 0.5, 0.5, 0.167], ["C", 0.6667, 0.8333, 0.167], ["C", 0.5, 1.0, 0.167], ["C", 0.6667, 0.3333, 0.167], ["C", 0.8333, 0.6667, 0.167], ["C", 0.8333, 0.1667, 0.167], ["Si", 1.0, 0.5, 0.2057], ["Si", 0.1667, 0.8333, 0.2057], ["Si", 0.0, 0.0, 0.2057], ["Si", 0.1667, 0.3333, 0.2057], ["Si", 0.3333, 0.6667, 0.2057], ["Si", 0.3333, 0.1667, 0.2057], ["Si", 0.5, 0.5, 0.2057], ["Si", 0.6667, 0.8333, 0.2057], ["Si", 0.5, 1.0, 0.2057], ["Si", 0.6667, 0.3333, 0.2057], ["Si", 0.8333, 0.6667, 0.2057], ["Si", 0.8333, 0.1667, 0.2057], ["C", 0.1667, 0.6667, 0.2186], ["C", 0.3333, 0.0, 0.2186], ["C", 0.1667, 0.1667, 0.2186], ["C", 0.3333, 0.5, 0.2186], ["C", 0.5, 0.8333, 0.2186], ["C", 0.5, 0.3333, 0.2186], ["C", 0.6667, 0.6667, 0.2186], ["C", 0.8333, 0.0, 0.2186], ["C", 0.6667, 0.1667, 0.2186], ["C", 0.8333, 0.5, 0.2186], ["C", 0.0, 0.8333, 0.2186], ["C", 0.0, 0.3333, 0.2186], ["H", 0.1667, 0.6667, 0.2404], ["H", 0.3333, 0.0, 0.2404], ["H", 0.1667, 0.1667, 0.2404], ["H", 0.3333, 0.5, 0.2404], ["H", 0.5, 0.8333, 0.2404], ["H", 0.5, 0.3333, 0.2404], ["H", 0.6667, 0.6667, 0.2404], ["H", 0.8333, 0.0, 0.2404], ["H", 0.6667, 0.1667, 0.2404], ["H", 0.8333, 0.5, 0.2404], ["H", 0.0, 0.8333, 0.2404], ["H", 0.0, 0.3333, 0.2404], ["O", 0.976, 0.0438, 0.7216], ["O", 0.6031, 0.5709, 0.826], ["O", 0.8492, 0.8548, 0.6272], ["O", 0.7343, 0.8527, 0.6883], ["O", 0.368, 0.9488, 0.9017], ["O", 0.2847, 0.0065, 0.6809], ["Mg", 0.2356, 0.2015, 0.6253], ["O", 0.0181, 0.5378, 0.9666], ["O", 0.3771, 0.1861, 0.9665], ["O", 0.7971, 0.5123, 0.6561], ["B", 0.5926, 0.2541, 0.8468], ["O", 0.3892, 0.7545, 0.8785], ["O", 0.6478, 0.4776, 0.7854], ["O", 0.6218, 0.3224, 0.5941], ["B", 0.2632, 0.4449, 0.7495], ["Mg", 0.9784, 0.2978, 0.6118], ["B", 0.8599, 0.5396, 0.6799], ["O", 0.3629, 0.4631, 0.7654], ["B", 0.641, 0.8991, 0.6845], ["O", 0.3246, 0.6551, 0.595], ["O", 0.1879, 0.9773, 0.6347], ["O", 0.8235, 0.0163, 0.9173], ["B", 0.669, 0.5946, 0.8002], ["O", 0.1601, 0.8472, 0.5939], ["O", 0.7814, 0.0375, 0.851], ["B", 0.4206, 0.8583, 0.8976], ["O", 0.7446, 0.7647, 0.9245], ["B", 0.7702, 0.8831, 0.9076], ["O", 0.6835, 0.8292, 0.9667], ["O", 0.5075, 0.2049, 0.6964], ["Mg", 0.9833, 0.1482, 0.9411], ["O", 0.3146, 0.2478, 0.7101], ["B", 0.887, 0.0408, 0.7411], ["O", 0.6892, 0.8173, 0.5917], ["O", 0.073, 0.7182, 0.6357], ["O", 0.2439, 0.3667, 0.65], ["O", 0.1548, 0.6848, 0.8308], ["Mg", 0.1076, 0.5984, 0.6615], ["O", 0.9572, 0.5093, 0.6911], ["O", 0.5231, 0.2342, 0.926], ["O", 0.112, 0.4388, 0.8709], ["B", 0.0963, 0.6734, 0.9533], ["Mg", 0.3891, 0.1427, 0.8975], ["O", 0.735, 0.7347, 0.7906], ["O", 0.4527, 0.2859, 0.6328], ["B", 0.7522, 0.7645, 0.9527], ["O", 0.1631, 0.327, 0.5939], ["O", 0.0626, 0.9848, 0.6748], ["B", 0.7774, 0.7767, 0.6044], ["Mg", 0.3448, 0.8552, 0.9423], ["B", 0.4033, 0.676, 0.6885], ["O", 0.6421, 0.3264, 0.9676], ["O", 0.443, 0.4835, 0.8847], ["O", 0.8326, 0.1587, 0.9652], ["O", 0.0508, 0.415, 0.6433], ["B", 0.5352, 0.6546, 0.8329], ["Mg", 0.7752, 0.3946, 0.7838], ["O", 0.9861, 0.114, 0.6344], ["O", 0.5028, 0.0615, 0.6591], ["O", 0.2644, 0.6134, 0.6811], ["O", 0.8246, 0.9389, 0.7616], ["Mg", 0.1723, 0.5091, 0.9416], ["B", 0.9614, 0.7417, 0.7119], ["B", 0.675, 0.0979, 0.6052], ["B", 0.0391, 0.6159, 0.8177], ["B", 0.1234, 0.2567, 0.8238], ["B", 0.7509, 0.7899, 0.764], ["O", 0.485, 0.4972, 0.5929], ["O", 0.279, 0.2461, 0.9034], ["B", 0.4841, 0.2747, 0.6075], ["O", 0.1502, 0.6737, 0.9288], ["O", 0.8052, 0.1529, 0.5905], ["O", 0.7596, 0.1961, 0.7832], ["O", 0.4545, 0.5886, 0.6974], ["O", 0.0547, 0.2848, 0.6834], ["B", 0.6371, 0.0834, 0.6562], ["O", 0.1539, 0.8067, 0.967], ["O", 0.4738, 0.4872, 0.9684], ["O", 0.0159, 0.2624, 0.8148], ["O", 0.9227, 0.5472, 0.8049], ["O", 0.3235, 0.6628, 0.967], ["B", 0.3545, 0.3881, 0.9038], ["B", 0.1109, 0.3516, 0.6584], ["B", 0.5143, 0.2473, 0.9522], ["O", 0.505, 0.8481, 0.9194], ["O", 0.8472, 0.6522, 0.698], ["O", 0.009, 0.0204, 0.9656], ["B", 0.9436, 0.9972, 0.6188], ["O", 0.6138, 0.7986, 0.8374], ["Mg", 0.8049, 0.1597, 0.8203], ["O", 0.1685, 0.4244, 0.7319], ["Mg", 0.3302, 0.5001, 0.6141], ["O", 0.687, 0.6973, 0.7431], ["O", 0.8141, 0.676, 0.5938], ["B", 0.1407, 0.8426, 0.6214], ["O", 0.0008, 0.0123, 0.5925], ["O", 0.2063, 0.359, 0.9662], ["O", 0.0411, 0.3328, 0.918], ["O", 0.5421, 0.0201, 0.5936], ["O", 0.7088, 0.0475, 0.6755], ["O", 0.8595, 0.157, 0.7401], ["Mg", 0.656, 0.6526, 0.7039], ["Mg", 0.5511, 0.4943, 0.7529], ["Mg", 0.8777, 0.556, 0.6199], ["O", 0.5634, 0.4259, 0.7176], ["B", 0.4612, 0.2951, 0.7083], ["O", 0.494, 0.8265, 0.6864], ["B", 0.0704, 0.3789, 0.8935], ["O", 0.2319, 0.2516, 0.8323], ["O", 0.7084, 0.1328, 0.6318], ["B", 0.1729, 0.9831, 0.6631], ["Mg", 0.5078, 0.6814, 0.8981], ["O", 0.5037, 0.9922, 0.9664], ["O", 0.8509, 0.3654, 0.7477], ["Mg", 0.2601, 0.6211, 0.8525], ["O", 0.7085, 0.8317, 0.8819], ["B", 0.3482, 0.4368, 0.9547], ["B", 0.8191, 0.2335, 0.7581], ["Mg", 0.9709, 0.3646, 0.7154], ["Mg", 0.2736, 0.3984, 0.6944], ["O", 0.4872, 0.2503, 0.8598], ["B", 0.7076, 0.8993, 0.8562], ["O", 0.347, 0.4742, 0.9277], ["O", 0.9585, 0.4678, 0.5942], ["Mg", 0.9229, 0.0534, 0.679], ["O", 0.392, 0.5713, 0.8351], ["O", 0.8113, 0.6926, 0.9659], ["O", 0.353, 0.1846, 0.5915], ["O", 0.0709, 0.831, 0.7244], ["B", 0.4342, 0.0942, 0.6788], ["Mg", 0.414, 0.3961, 0.8478], ["Mg", 0.6638, 0.0001, 0.9436], ["Mg", 0.1519, 0.0421, 0.712], ["O", 0.695, 0.2606, 0.8333]]}, "structure_after_r2scan": {"lattice_angstrom": [[9.228, 5.328, 0.0], [-9.228, 5.328, 0.0], [0.0, 0.0, 48.96]], "sites_fractional": [["Si", 0.9928, 0.4967, 0.5611], ["Si", 0.1662, 0.8327, 0.5609], ["Si", 0.0, 0.0006, 0.5593], ["Si", 0.1674, 0.3323, 0.5598], ["Si", 0.3294, 0.6614, 0.5625], ["Si", 0.3364, 0.1684, 0.5588], ["Si", 0.4946, 0.4972, 0.5603], ["Si", 0.6663, 0.8265, 0.5587], ["Si", 0.5072, 0.0001, 0.5602], ["Si", 0.6568, 0.3305, 0.5597], ["Si", 0.8275, 0.6646, 0.5586], ["Si", 0.8292, 0.1643, 0.556], ["C", 0.1629, 0.6645, 0.5486], ["C", 0.3359, 0.9981, 0.5484], ["C", 0.1669, 0.1647, 0.547], ["C", 0.3304, 0.4988, 0.5467], ["C", 0.4992, 0.83, 0.5483], ["C", 0.4974, 0.3335, 0.5456], ["C", 0.6632, 0.6621, 0.5459], ["C", 0.8318, 0.9973, 0.5463], ["C", 0.6644, 0.1679, 0.5458], ["C", 0.8278, 0.4977, 0.5478], ["C", 0.9987, 0.832, 0.5476], ["C", 0.9987, 0.3325, 0.5471], ["Si", 0.166, 0.6659, 0.5093], ["Si", 0.3342, 0.9993, 0.5089], ["Si", 0.1672, 0.1668, 0.5084], ["Si", 0.3328, 0.4999, 0.5087], ["Si", 0.4994, 0.8321, 0.509], ["Si", 0.4996, 0.3338, 0.508], ["Si", 0.6654, 0.6652, 0.5079], ["Si", 0.8332, 0.9991, 0.5079], ["Si", 0.6655, 0.167, 0.5078], ["Si", 0.832, 0.4995, 0.5086], ["Si", 0.9999, 0.8329, 0.5085], ["Si", 0.0007, 0.3342, 0.5083], ["C", 0.1667, 0.5, 0.4956], ["C", 0.3333, 0.8333, 0.4956], ["C", 0.1667, 1.0, 0.4956], ["C", 0.3333, 0.3333, 0.4956], ["C", 0.5, 0.6667, 0.4956], ["C", 0.5, 0.1667, 0.4956], ["C", 0.6667, 0.5, 0.4956], ["C", 0.8333, 0.8333, 0.4956], ["C", 0.6667, 1.0, 0.4956], ["C", 0.8333, 0.3333, 0.4956], ["C", 0.0, 0.6667, 0.4956], ["C", 0.0, 0.1667, 0.4956], ["Si", 0.1667, 0.5, 0.4569], ["Si", 0.3333, 0.8333, 0.4569], ["Si", 0.1667, 1.0, 0.4569], ["Si", 0.3333, 0.3333, 0.4569], ["Si", 0.5, 0.6667, 0.4569], ["Si", 0.5, 0.1667, 0.4569], ["Si", 0.6667, 0.5, 0.4569], ["Si", 0.8333, 0.8333, 0.4569], ["Si", 0.6667, 1.0, 0.4569], ["Si", 0.8333, 0.3333, 0.4569], ["Si", 0.0, 0.6667, 0.4569], ["Si", 0.0, 0.1667, 0.4569], ["C", 0.1667, 0.6667, 0.444], ["C", 0.3333, 0.0, 0.444], ["C", 0.1667, 0.1667, 0.444], ["C", 0.3333, 0.5, 0.444], ["C", 0.5, 0.8333, 0.444], ["C", 0.5, 0.3333, 0.444], ["C", 0.6667, 0.6667, 0.444], ["C", 0.8333, 0.0, 0.444], ["C", 0.6667, 0.1667, 0.444], ["C", 0.8333, 0.5, 0.444], ["C", 0.0, 0.8333, 0.444], ["C", 0.0, 0.3333, 0.444], ["Si", 0.1667, 0.6667, 0.4054], ["Si", 0.3333, 0.0, 0.4054], ["Si", 0.1667, 0.1667, 0.4054], ["Si", 0.3333, 0.5, 0.4054], ["Si", 0.5, 0.8333, 0.4054], ["Si", 0.5, 0.3333, 0.4054], ["Si", 0.6667, 0.6667, 0.4054], ["Si", 0.8333, 0.0, 0.4054], ["Si", 0.6667, 0.1667, 0.4054], ["Si", 0.8333, 0.5, 0.4054], ["Si", 0.0, 0.8333, 0.4054], ["Si", 0.0, 0.3333, 0.4054], ["C", 1.0, 0.5, 0.3927], ["C", 0.1667, 0.8333, 0.3927], ["C", 0.0, 0.0, 0.3927], ["C", 0.1667, 0.3333, 0.3927], ["C", 0.3333, 0.6667, 0.3927], ["C", 0.3333, 0.1667, 0.3927], ["C", 0.5, 0.5, 0.3927], ["C", 0.6667, 0.8333, 0.3927], ["C", 0.5, 1.0, 0.3927], ["C", 0.6667, 0.3333, 0.3927], ["C", 0.8333, 0.6667, 0.3927], ["C", 0.8333, 0.1667, 0.3927], ["Si", 1.0, 0.5, 0.354], ["Si", 0.1667, 0.8333, 0.354], ["Si", 0.0, 0.0, 0.354], ["Si", 0.1667, 0.3333, 0.354], ["Si", 0.3333, 0.6667, 0.354], ["Si", 0.3333, 0.1667, 0.354], ["Si", 0.5, 0.5, 0.354], ["Si", 0.6667, 0.8333, 0.354], ["Si", 0.5, 1.0, 0.354], ["Si", 0.6667, 0.3333, 0.354], ["Si", 0.8333, 0.6667, 0.354], ["Si", 0.8333, 0.1667, 0.354], ["C", 0.1667, 0.6667, 0.3411], ["C", 0.3333, 0.0, 0.3411], ["C", 0.1667, 0.1667, 0.3411], ["C", 0.3333, 0.5, 0.3411], ["C", 0.5, 0.8333, 0.3411], ["C", 0.5, 0.3333, 0.3411], ["C", 0.6667, 0.6667, 0.3411], ["C", 0.8333, 0.0, 0.3411], ["C", 0.6667, 0.1667, 0.3411], ["C", 0.8333, 0.5, 0.3411], ["C", 0.0, 0.8333, 0.3411], ["C", 0.0, 0.3333, 0.3411], ["H", 0.1667, 0.6667, 0.3193], ["H", 0.3333, 0.0, 0.3193], ["H", 0.1667, 0.1667, 0.3193], ["H", 0.3333, 0.5, 0.3193], ["H", 0.5, 0.8333, 0.3193], ["H", 0.5, 0.3333, 0.3193], ["H", 0.6667, 0.6667, 0.3193], ["H", 0.8333, 0.0, 0.3193], ["H", 0.6667, 0.1667, 0.3193], ["H", 0.8333, 0.5, 0.3193], ["H", 0.0, 0.8333, 0.3193], ["H", 0.0, 0.3333, 0.3193], ["Si", 0.0028, 0.5069, 0.0004], ["Si", 0.1645, 0.8309, 0.0009], ["Si", 0.0041, 0.0054, 0.998], ["Si", 0.1748, 0.3374, 0.001], ["Si", 0.3345, 0.6677, 0.9999], ["Si", 0.3429, 0.1698, 0.9993], ["Si", 0.4973, 0.4976, 0.0023], ["Si", 0.6701, 0.8343, 0.0013], ["Si", 0.5023, 0.9992, 0.9995], ["Si", 0.6645, 0.333, 0.0005], ["Si", 0.8298, 0.6717, 0.9995], ["Si", 0.8334, 0.1661, 0.9984], ["C", 0.1684, 0.6682, 0.0139], ["C", 0.3335, 0.9987, 0.012], ["C", 0.173, 0.1695, 0.0118], ["C", 0.3344, 0.5027, 0.0141], ["C", 0.5024, 0.8334, 0.0127], ["C", 0.5017, 0.3348, 0.0143], ["C", 0.6644, 0.6655, 0.0135], ["C", 0.8362, 0.0021, 0.0128], ["C", 0.6684, 0.1676, 0.0125], ["C", 0.8333, 0.5035, 0.0114], ["C", 0.9996, 0.8354, 0.012], ["C", 0.003, 0.3362, 0.0108], ["Si", 0.1672, 0.6669, 0.0518], ["Si", 0.3333, 0.9997, 0.051], ["Si", 0.168, 0.1669, 0.0509], ["Si", 0.3333, 0.5005, 0.052], ["Si", 0.5004, 0.8333, 0.0513], ["Si", 0.4998, 0.3331, 0.052], ["Si", 0.6662, 0.6663, 0.0518], ["Si", 0.8338, 0.0005, 0.0511], ["Si", 0.6669, 0.1662, 0.051], ["Si", 0.8332, 0.501, 0.051], ["Si", 0.9996, 0.8338, 0.051], ["Si", 0.0004, 0.3336, 0.0508], ["C", 0.1667, 0.5, 0.0642], ["C", 0.3333, 0.8333, 0.0642], ["C", 0.1667, 1.0, 0.0642], ["C", 0.3333, 0.3333, 0.0642], ["C", 0.5, 0.6667, 0.0642], ["C", 0.5, 0.1667, 0.0642], ["C", 0.6667, 0.5, 0.0642], ["C", 0.8333, 0.8333, 0.0642], ["C", 0.6667, 1.0, 0.0642], ["C", 0.8333, 0.3333, 0.0642], ["C", 0.0, 0.6667, 0.0642], ["C", 0.0, 0.1667, 0.0642], ["Si", 0.1667, 0.5, 0.1029], ["Si", 0.3333, 0.8333, 0.1029], ["Si", 0.1667, 1.0, 0.1029], ["Si", 0.3333, 0.3333, 0.1029], ["Si", 0.5, 0.6667, 0.1029], ["Si", 0.5, 0.1667, 0.1029], ["Si", 0.6667, 0.5, 0.1029], ["Si", 0.8333, 0.8333, 0.1029], ["Si", 0.6667, 1.0, 0.1029], ["Si", 0.8333, 0.3333, 0.1029], ["Si", 0.0, 0.6667, 0.1029], ["Si", 0.0, 0.1667, 0.1029], ["C", 0.1667, 0.6667, 0.1157], ["C", 0.3333, 0.0, 0.1157], ["C", 0.1667, 0.1667, 0.1157], ["C", 0.3333, 0.5, 0.1157], ["C", 0.5, 0.8333, 0.1157], ["C", 0.5, 0.3333, 0.1157], ["C", 0.6667, 0.6667, 0.1157], ["C", 0.8333, 0.0, 0.1157], ["C", 0.6667, 0.1667, 0.1157], ["C", 0.8333, 0.5, 0.1157], ["C", 0.0, 0.8333, 0.1157], ["C", 0.0, 0.3333, 0.1157], ["Si", 0.1667, 0.6667, 0.1543], ["Si", 0.3333, 0.0, 0.1543], ["Si", 0.1667, 0.1667, 0.1543], ["Si", 0.3333, 0.5, 0.1543], ["Si", 0.5, 0.8333, 0.1543], ["Si", 0.5, 0.3333, 0.1543], ["Si", 0.6667, 0.6667, 0.1543], ["Si", 0.8333, 0.0, 0.1543], ["Si", 0.6667, 0.1667, 0.1543], ["Si", 0.8333, 0.5, 0.1543], ["Si", 0.0, 0.8333, 0.1543], ["Si", 0.0, 0.3333, 0.1543], ["C", 1.0, 0.5, 0.167], ["C", 0.1667, 0.8333, 0.167], ["C", 0.0, 0.0, 0.167], ["C", 0.1667, 0.3333, 0.167], ["C", 0.3333, 0.6667, 0.167], ["C", 0.3333, 0.1667, 0.167], ["C", 0.5, 0.5, 0.167], ["C", 0.6667, 0.8333, 0.167], ["C", 0.5, 1.0, 0.167], ["C", 0.6667, 0.3333, 0.167], ["C", 0.8333, 0.6667, 0.167], ["C", 0.8333, 0.1667, 0.167], ["Si", 1.0, 0.5, 0.2057], ["Si", 0.1667, 0.8333, 0.2057], ["Si", 0.0, 0.0, 0.2057], ["Si", 0.1667, 0.3333, 0.2057], ["Si", 0.3333, 0.6667, 0.2057], ["Si", 0.3333, 0.1667, 0.2057], ["Si", 0.5, 0.5, 0.2057], ["Si", 0.6667, 0.8333, 0.2057], ["Si", 0.5, 1.0, 0.2057], ["Si", 0.6667, 0.3333, 0.2057], ["Si", 0.8333, 0.6667, 0.2057], ["Si", 0.8333, 0.1667, 0.2057], ["C", 0.1667, 0.6667, 0.2186], ["C", 0.3333, 0.0, 0.2186], ["C", 0.1667, 0.1667, 0.2186], ["C", 0.3333, 0.5, 0.2186], ["C", 0.5, 0.8333, 0.2186], ["C", 0.5, 0.3333, 0.2186], ["C", 0.6667, 0.6667, 0.2186], ["C", 0.8333, 0.0, 0.2186], ["C", 0.6667, 0.1667, 0.2186], ["C", 0.8333, 0.5, 0.2186], ["C", 0.0, 0.8333, 0.2186], ["C", 0.0, 0.3333, 0.2186], ["H", 0.1667, 0.6667, 0.2404], ["H", 0.3333, 0.0, 0.2404], ["H", 0.1667, 0.1667, 0.2404], ["H", 0.3333, 0.5, 0.2404], ["H", 0.5, 0.8333, 0.2404], ["H", 0.5, 0.3333, 0.2404], ["H", 0.6667, 0.6667, 0.2404], ["H", 0.8333, 0.0, 0.2404], ["H", 0.6667, 0.1667, 0.2404], ["H", 0.8333, 0.5, 0.2404], ["H", 0.0, 0.8333, 0.2404], ["H", 0.0, 0.3333, 0.2404], ["O", 0.0102, 0.0375, 0.7221], ["O", 0.6345, 0.5678, 0.8263], ["O", 0.852, 0.8477, 0.6274], ["O", 0.7673, 0.8419, 0.6889], ["O", 0.3727, 0.9382, 0.8999], ["O", 0.3152, 0.9943, 0.6834], ["Mg", 0.2534, 0.1876, 0.6281], ["O", 0.0189, 0.536, 0.9664], ["O", 0.38, 0.1841, 0.9664], ["O", 0.826, 0.5241, 0.6589], ["B", 0.6303, 0.2615, 0.8472], ["O", 0.4033, 0.7442, 0.879], ["O", 0.6803, 0.4736, 0.7859], ["O", 0.6276, 0.3169, 0.5934], ["B", 0.2906, 0.4349, 0.7484], ["Mg", 0.9871, 0.3156, 0.6095], ["B", 0.894, 0.5424, 0.682], ["O", 0.387, 0.45, 0.7649], ["B", 0.6741, 0.8855, 0.6828], ["O", 0.3266, 0.6516, 0.595], ["O", 0.2217, 0.9676, 0.6368], ["O", 0.8261, 0.0152, 0.9176], ["B", 0.701, 0.5908, 0.8007], ["O", 0.1653, 0.8461, 0.5942], ["O", 0.7931, 0.0364, 0.8513], ["B", 0.4284, 0.8494, 0.8974], ["O", 0.7405, 0.7614, 0.9249], ["B", 0.773, 0.8824, 0.9079], ["O", 0.6834, 0.8284, 0.9669], ["O", 0.5389, 0.1964, 0.6977], ["Mg", 0.9827, 0.1459, 0.9418], ["O", 0.3442, 0.2404, 0.7093], ["B", 0.9194, 0.034, 0.7413], ["O", 0.6923, 0.8166, 0.592], ["O", 0.0964, 0.7107, 0.6357], ["O", 0.2632, 0.357, 0.649], ["O", 0.1982, 0.6823, 0.8266], ["Mg", 0.1353, 0.5901, 0.6604], ["O", 0.992, 0.5072, 0.6908], ["O", 0.5289, 0.2131, 0.927], ["O", 0.1329, 0.431, 0.8702], ["B", 0.0989, 0.6719, 0.9532], ["Mg", 0.4043, 0.1358, 0.8969], ["O", 0.7675, 0.7303, 0.7909], ["O", 0.4711, 0.2746, 0.6336], ["B", 0.7506, 0.7624, 0.9532], ["O", 0.162, 0.3289, 0.5931], ["O", 0.0866, 0.954, 0.6771], ["B", 0.7794, 0.7741, 0.6043], ["Mg", 0.3477, 0.85, 0.9422], ["B", 0.4355, 0.6618, 0.6854], ["O", 0.644, 0.3253, 0.9677], ["O", 0.4679, 0.4832, 0.886], ["O", 0.8337, 0.1589, 0.9653], ["O", 0.0669, 0.4011, 0.6433], ["B", 0.5652, 0.6511, 0.8328], ["Mg", 0.813, 0.3977, 0.7816], ["O", 0.0265, 0.0944, 0.6377], ["O", 0.53, 0.0477, 0.6612], ["O", 0.296, 0.5998, 0.678], ["O", 0.8552, 0.9319, 0.7616], ["Mg", 0.1711, 0.5051, 0.9418], ["B", 0.9958, 0.7353, 0.7165], ["B", 0.6856, 0.0967, 0.605], ["B", 0.0858, 0.6217, 0.8124], ["B", 0.1553, 0.2484, 0.8249], ["B", 0.7794, 0.7834, 0.7643], ["O", 0.4892, 0.4937, 0.5929], ["O", 0.2985, 0.2435, 0.9024], ["B", 0.4943, 0.269, 0.6076], ["O", 0.1533, 0.6714, 0.9288], ["O", 0.8148, 0.159, 0.59], ["O", 0.7969, 0.1986, 0.7831], ["O", 0.4858, 0.5756, 0.6953], ["O", 0.0785, 0.2725, 0.683], ["B", 0.6631, 0.0703, 0.6563], ["O", 0.1552, 0.8052, 0.9668], ["O", 0.4748, 0.4855, 0.9684], ["O", 0.0464, 0.2521, 0.8162], ["O", 0.973, 0.5604, 0.7984], ["O", 0.3241, 0.6598, 0.9669], ["B", 0.372, 0.3854, 0.9039], ["B", 0.1291, 0.3367, 0.6576], ["B", 0.5177, 0.2385, 0.9526], ["O", 0.5102, 0.8441, 0.9201], ["O", 0.882, 0.6448, 0.7028], ["O", 0.0093, 0.0179, 0.9656], ["B", 0.9601, 0.9867, 0.6199], ["O", 0.6425, 0.7958, 0.8363], ["Mg", 0.8361, 0.163, 0.8208], ["O", 0.2003, 0.4198, 0.7303], ["Mg", 0.3323, 0.4928, 0.6134], ["O", 0.7106, 0.6895, 0.7438], ["O", 0.8169, 0.6739, 0.5937], ["B", 0.1631, 0.8369, 0.6219], ["O", 0.0025, 0.0063, 0.5926], ["O", 0.2074, 0.3582, 0.9659], ["O", 0.0474, 0.3299, 0.9173], ["O", 0.5517, 0.0194, 0.5938], ["O", 0.7408, 0.0333, 0.6739], ["O", 0.8918, 0.1501, 0.7402], ["Mg", 0.6864, 0.6414, 0.7043], ["Mg", 0.5782, 0.4865, 0.7538], ["Mg", 0.8922, 0.568, 0.6212], ["O", 0.5926, 0.4166, 0.7188], ["B", 0.4911, 0.2872, 0.7088], ["O", 0.5269, 0.8109, 0.6823], ["B", 0.0837, 0.3725, 0.8927], ["O", 0.2659, 0.2464, 0.8331], ["O", 0.7257, 0.1247, 0.6317], ["B", 0.202, 0.9638, 0.6652], ["Mg", 0.5218, 0.6764, 0.9006], ["O", 0.5038, 0.9895, 0.9665], ["O", 0.8805, 0.358, 0.746], ["Mg", 0.2851, 0.6122, 0.8519], ["O", 0.7175, 0.8305, 0.882], ["B", 0.3499, 0.4341, 0.9546], ["B", 0.8521, 0.2293, 0.7575], ["Mg", 0.0013, 0.3563, 0.7141], ["Mg", 0.3014, 0.389, 0.6925], ["O", 0.5233, 0.2542, 0.8602], ["B", 0.7227, 0.8975, 0.856], ["O", 0.3511, 0.4677, 0.9271], ["O", 0.9638, 0.4762, 0.5941], ["Mg", 0.9564, 0.0375, 0.6795], ["O", 0.4223, 0.5658, 0.8356], ["O", 0.8108, 0.6911, 0.9661], ["O", 0.3578, 0.1855, 0.5922], ["O", 0.1051, 0.8258, 0.7289], ["B", 0.4642, 0.0826, 0.6807], ["Mg", 0.4458, 0.3953, 0.8492], ["Mg", 0.6658, 0.0034, 0.9436], ["Mg", 0.1848, 0.0321, 0.7136], ["O", 0.7342, 0.2726, 0.8335]]}, "definitions": "The barrier for holes is the channel's valence edge less the insulator's, and that for electrons is the insulator's conduction edge less the channel's. By our own rule, the glass's valence edge passes over one filled level for every 20 anions, which in oxides usually puts it 0.2 to 0.7 eV under the highest, and with nitrogen can put it further. Its conduction edge passes over up to as many empty levels that are spread over fewer than ten atoms.", "run_times": ["r²SCAN and HSE06 on the channel's crystal (8 atoms): 8 s on 16 vCPUs (Intel Xeon).", "melt, quench and vibrations of the glass with PET-MAD, 6 runs (131 atoms): 1,390 to 1,945 s each on 4 vCPUs (Intel Xeon).", "r²SCAN relaxation of the glass in the DFT code, 6 runs (131 atoms): 235 to 825 s each on 16 vCPUs (AMD EPYC).", "levels of the glass in the DFT code, once with HSE06 and twice with dielectric-dependent PBE0, 6 runs (131 atoms): 247 to 643 s each on 16 vCPUs (AMD EPYC, Intel Xeon).", "melt and quench of the insulator on the channel with PET-MAD, 10 runs (302 atoms): 1,370 to 2,985 s each on 16 vCPUs (AMD EPYC, Intel Xeon).", "r²SCAN relaxation of the stack in the DFT code, 10 runs (398 atoms): 210 to 527 s each on 16 vCPUs (AMD EPYC, Intel Xeon)."]}